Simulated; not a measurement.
{"formula": "Ba4YIr3O12", "space_group": "C2/m", "property": "band gap", "method": {"name": "HSE06, without phonons or spin–orbit coupling", "program": "The DFT code (and the DFT code for the ground state's spin–orbit coupling)", "known_error": "In our one test on a magnet of a 4d or 5d metal HSE06's gap was about 2 eV wider than the measured one, and in 44 magnetic insulators of 3d metals it missed by 0.7 eV on average."}, "notes": ["HSE06's band edges were sought on its k-mesh, at points where the ground state's bands lie at or near their edges, and where its own levels pointed to a narrower gap. So a place that symmetry doesn't fix is usually taken from those bands, and is only rough.", "HSE06 with spin–orbit coupling isn't set up here for magnets.", "Spin–orbit coupling, which is left out, may change this gap.", "An atomic sphere holds only a third to three quarters of a 4d or 5d ion's spin.", "Coordinates of k are in the reciprocal axes of the conventional cell.", "The remaining notes are on the crystal's structure and ground state.", "The ground state's two gaps alone don't show whether spin–orbit coupling has inverted the bands.", "The magnetic orders were compared without spin–orbit coupling, which is strong on Ir, and can change which is lowest.", "r²SCAN can choose the wrong magnetic order, or give one to a crystal that really has none."], "caution": "Some of these results are doubtful; see the notes after them.", "values": {"band_gap_eV": 1.23, "gap_type": "indirect, but nearly direct", "valence_top_at": "zone-boundary point k = (1, 0, −0.5)", "conduction_bottom_at": "near k = (0, 0.28, 0)", "least_direct_gap_eV": 1.26, "least_direct_gap_at": "near k = (0, 0.39, 0)", "band_gap_with_spin_orbit_eV": null, "sizes_of_the_largest_moments_within_atomic_spheres_μB": {"Ir": 0.61, "O": 0.13}}, "structure": {"cell": {"a": 10.121, "b": 5.928, "c": 10.431, "beta": 110.66}, "sites": [["Ba", "4i", 0.1278, 0, 0.3859], ["Ba", "4i", 0.2833, 0, 0.8586], ["Y", "2a", 0, 0, 0], ["Ir", "2d", 0, 0.5, 0.5], ["Ir", "4i", 0.4217, 0, 0.2421], ["O", "4i", 0.2286, 0, 0.1189], ["O", "4i", 0.3798, 0, 0.6186], ["O", "8j", 0.0321, 0.2613, 0.8645], ["O", "8j", 0.1153, 0.2608, 0.6315]], "relaxed_in": "r²SCAN", "starting_structure": "a guess, made by putting other elements into another crystal's structure, and relaxing or resizing it with learned potentials"}, "ground_state": {"method": "r²SCAN", "program": "The DFT code, and the DFT code for spin–orbit coupling, in r²SCAN's locally collinear form", "energy_above_hull_meV_per_atom": 0, "band_gap_eV": 0.07, "band_gap_with_spin_orbit_eV": 0.15, "magnetic_order": "antiferromagnetic"}, "notes_on_the_results": {"notes": ["HSE06 can hold up moments and open a false gap in a compound of a 4d or 5d metal that is really a metal, as many ruthenates and molybdates are.", "The remaining notes are on the crystal's structure and ground state.", "The two runs' gaps are 0.15 eV with the coupling and 0.08 eV without it. The gap with the coupling is given as it stands, so its difference from the ground state's own gap includes the change of PAW data. The spins' common axis was held where it started, and another may be lower in energy.", "With spin–orbit coupling, Ir's spin density can point many ways within each atom, and r²SCAN has no unique form for that. The run with it takes the locally collinear form, which follows the spin's direction at each point. The gap and Ir's spin can depend strongly on that choice, and on the code. The projected form, which is the DFT code's default and takes only the spin along one axis, tends to give narrower gaps, and the multicollinear form wider ones. None is known to be the most accurate."]}, "run_times": {"this_property": ["HSE06 single point with band energies, 3 runs (20 atoms, 24 k-points, spin-polarised): from 2.2 min (bands at 10 k-points) to 3.0 min (bands at 16 k-points) on 16 vCPUs (AMD EPYC), summing to 8.0 min."]}}